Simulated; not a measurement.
{"series": "Loss of SMe from Si(SMe)Z3 as a radical, in the gas", "what_changes": "the ligand Z, which stays", "about": "These values are gathered from the members' own records, and the series may have further members that aren't given here. A pair of members is compared in the methods that have both. The methods disagree on it if two put it in opposite orders, each by more than any stated margin, and it's otherwise too close to tell if one is within that margin. Signs are counted likewise. A percentage is null where the mean size is within the margin. Agreement between methods doesn't show that they're right.", "quantities": [{"quantity": "the reaction's enthalpy at 298 K, in kJ/mol", "methods_and_checks": ["Single points, in Gaussian bases, on PBE0-D3(BJ) structures, with shared vibrational and spin–orbit terms. CCSD(T) is in a triple-zeta basis, with MP2's correction to quadruple zeta. A member may never have been made. The check that follows covers only the members that are marked as within it. On 36 measured main-group bond enthalpies (nearly all to H, halogens or alkyls, and none of them to Ga or In), ωB97M-V is off by a mean of 10 kJ/mol (3.1%), and passes the marks that were set beforehand."], "members": [{"member": "SiH3(SMe) (Z = H)", "ωB97M-V": 353.1, "PBE0-D3(BJ)": 339.5, "r²SCAN-D4": 330.7, "ωB97M(2)": 352.3, "CCSD(T)": 345.7}, {"member": "SiMe3(SMe) (Z = Me)", "ωB97M-V": 380.8, "PBE0-D3(BJ)": 362.3, "r²SCAN-D4": 354.3, "ωB97M(2)": 378.7, "CCSD(T)": 372.7}, {"member": "SiF3(SMe) (Z = F)", "ωB97M-V": 394.1, "PBE0-D3(BJ)": 376.2, "r²SCAN-D4": 370.3, "ωB97M(2)": 389.4, "CCSD(T)": 387.6}, {"member": "Si(NMe2)3(SMe) (Z = NMe2, dimethylamido)", "ωB97M-V": 385.8, "PBE0-D3(BJ)": 365.4, "r²SCAN-D4": 352.9, "ωB97M(2)": 382.7, "CCSD(T)": 377.7}, {"member": "Si(OMe)3(SMe) (Z = OMe, methoxo)", "ωB97M-V": 396.3, "PBE0-D3(BJ)": 376.4, "r²SCAN-D4": 367.3, "ωB97M(2)": 392.8, "CCSD(T)": 389.2}], "agreement": {"margin": 4.0, "all methods": {"on_each_member's_sign": {"agree": 5, "disagree": 0}, "on_each_pair's_order": {"agree": 8, "disagree": 0, "too_close_to_tell": 2}}, "PBE0-D3(BJ) against ωB97M-V": {"on_each_member's_sign": {"agree": 5, "disagree": 0}, "on_each_pair's_order": {"agree": 8, "disagree": 0, "too_close_to_tell": 2}, "mean_difference": -18.1, "mean_absolute_difference_as_percent_of_the_mean_size": 4.7, "mean_absolute_difference_in_changes_between_members_as_percent_of_their_mean_size": 15.6}, "r²SCAN-D4 against ωB97M-V": {"on_each_member's_sign": {"agree": 5, "disagree": 0}, "on_each_pair's_order": {"agree": 8, "disagree": 0, "too_close_to_tell": 2}, "mean_difference": -26.9, "mean_absolute_difference_as_percent_of_the_mean_size": 7.0, "mean_absolute_difference_in_changes_between_members_as_percent_of_their_mean_size": 26.3}, "ωB97M(2) against ωB97M-V": {"on_each_member's_sign": {"agree": 5, "disagree": 0}, "on_each_pair's_order": {"agree": 8, "disagree": 0, "too_close_to_tell": 2}, "mean_difference": -2.84, "mean_absolute_difference_as_percent_of_the_mean_size": 0.7, "mean_absolute_difference_in_changes_between_members_as_percent_of_their_mean_size": 9.2}, "CCSD(T) against ωB97M-V": {"on_each_member's_sign": {"agree": 5, "disagree": 0}, "on_each_pair's_order": {"agree": 9, "disagree": 0, "too_close_to_tell": 1}, "mean_difference": -7.44, "mean_absolute_difference_as_percent_of_the_mean_size": 1.9, "mean_absolute_difference_in_changes_between_members_as_percent_of_their_mean_size": 4.2}}}, {"quantity": "the length of the bond that breaks, in Å", "methods_and_checks": ["Relaxed in PBE0-D3(BJ), in the DFT code. On 33 measured gas-phase bond lengths, PBE0-D3(BJ) is off by a mean of 0.009 Å (0.5%), and passes the marks that were set beforehand."], "members": [{"member": "SiH3(SMe) (Z = H)", "PBE0-D3(BJ)": 2.125}, {"member": "SiMe3(SMe) (Z = Me)", "PBE0-D3(BJ)": 2.146}, {"member": "SiF3(SMe) (Z = F)", "PBE0-D3(BJ)": 2.08}, {"member": "Si(NMe2)3(SMe) (Z = NMe2, dimethylamido)", "PBE0-D3(BJ)": 2.15}, {"member": "Si(OMe)3(SMe) (Z = OMe, methoxo)", "PBE0-D3(BJ)": 2.113}]}]}